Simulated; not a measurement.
{"formula": "Ba2MoO5", "space_group": "I4mm", "property": "elastic stiffness", "method": {"name": "r²SCAN, from the stresses under strains of about 1% with the atoms relaxed, at 0 K", "program": "dft", "known_error": "In our tests of r²SCAN on semiconductors and insulators without moments, the bulk modulus was typically 6% from the measured one (167 crystals), and the shear modulus 4%, mostly too high (57)."}, "notes": ["The constants are the independent ones, in Voigt's notation, with x along a and y in the plane of a and b.", "The remaining notes are on the crystal's structure and ground state.", "In a wide-gap oxide of Ti, V, Nb, Ta, Mo or W, the gap in r²SCAN is typically 0 to 15% below the measured edge of absorption, by our tests."], "caution": "The crystal's structure or ground state is in some doubt; see the notes after the results.", "values": {"bulk_modulus_GPa": null, "shear_modulus_GPa": null, "young_modulus_GPa": null, "poisson_ratio": null, "elastically_stable": false, "elastic_constants_GPa": {"C11": 89.6, "C12": 31.4, "C13": 19.4, "C33": 45.5, "C44": 12.1, "C66": -9.3}, "density_g_per_cm3": 5.1}, "structure": {"cell": {"a": 6.161, "c": 7.734}, "sites": [["Ba", "4b", 0, 0.5, 0], ["Mo", "2a", 0, 0, 0.254], ["O", "2a", 0, 0, 0.4802], ["O", "8c", 0.2087, 0.2087, 0.1916]], "relaxed_in": "r²SCAN", "starting_structure": "a calculated one from the Alexandria database"}, "ground_state": {"method": "r²SCAN", "program": "dft", "energy_above_hull_meV_per_atom": 96, "magnetic_order": "none"}, "notes_on_the_results": {"notes": ["The crystal is mechanically unstable, and has no moduli: the strain ε₆ lowers its energy.", "The remaining notes are on the crystal's structure and ground state.", "The crystal lies 96 meV per atom above another structure of this formula, one built by analogy with a form of Ba₂IrO₅, in space group Pna2_1."]}, "run_times": {"this_property": ["r²SCAN relaxation in a fixed cell for the elastic constants, 2 runs (8 atoms, 5×5×5 k-mesh): 10 s (7 steps) and 12 s (5 steps) on 16 vCPUs (AMD EPYC).", "r²SCAN relaxation in a fixed cell for the elastic constants, 3 runs (8 atoms, 5×5×5 k-mesh): from 11 s (2 steps) to 28 s (6 steps) on 4 vCPUs (AMD EPYC), summing to 66 s.", "Together these used 10 vCPU-minutes."]}}